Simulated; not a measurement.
{"formula": "Zn2Ge3O8", "space_group": "C2/m", "property": "band gap under pressure", "method": {"name": "r²SCAN, from cells of slightly less and more volume with the shape and atoms relaxed, at 0 K", "program": "dft", "known_error": "In our tests of r²SCAN on nine mostly stiff crystals without moments, the gap's dE/d ln V was on average 1.0 eV from the measured one and its dE/dP 7 meV per GPa, though a soft crystal's error per GPa can be many times that."}, "notes": ["The remaining notes are on the crystal's structure and ground state.", "The gap in r²SCAN is typically 20 to 30% too narrow, by our tests."], "caution": "The crystal's structure or ground state is in some doubt; see the notes after the results.", "structure": {"cell": {"a": 9.794, "b": 5.693, "c": 4.926, "beta": 101.47}, "sites": [["Zn", "4i", 0.2929, 0, 0.9027], ["Ge", "2a", 0, 0, 0], ["Ge", "4h", 0, 0.2578, 0.5], ["O", "4i", 0.0993, 0, 0.3664], ["O", "4i", 0.3944, 0, 0.6006], ["O", "8j", 0.1137, 0.2261, 0.8645]], "relaxed_in": "r²SCAN", "starting_structure": "a calculated one from the Alexandria database"}, "values": {"gap_slope_with_pressure_meV_per_GPa": 43.8, "gap_slope_with_log_volume_eV": -7.36, "least_direct_gap_slope_with_log_volume_eV": -7.31, "hydrostatic_bulk_modulus_GPa": 168}, "ground_state": {"method": "r²SCAN", "program": "dft", "energy_above_hull_meV_per_atom": 34, "band_gap_eV": 2.91, "magnetic_order": "none"}, "notes_on_the_results": {"notes": ["With 2% less and more volume (steps of 0.02 in ln V), and the shape and atoms relaxed, the pressure changes by +3.52 and −3.20 GPa, which is a bulk modulus of 168 GPa. Each 1% of volume changes a by 0.47%, b by 0.27% and c by 0.25%, and the angles too.", "The r²SCAN gap changes by +148 meV when squeezed and by −146 meV when stretched, so dE/d ln V is −7.36 eV and dE/dP is 43.8 meV per GPa.", "The least direct gap changes by +147 meV when squeezed and by −145 meV when stretched, so its dE/d ln V is −7.31 eV and its dE/dP is 43.5 meV per GPa.", "The remaining notes are on the crystal's structure and ground state.", "Another structure of this formula, one from the Materials Project in space group P4_332, lies 28 meV per atom below the crystal."]}, "run_times": {"this_property": ["r²SCAN relaxation in a fixed cell, 7 runs (13 atoms, 288 k-points): from 10 s (2 steps) to 56 s (4 steps) on 16 vCPUs (AMD EPYC), summing to 2.4 min.", "r²SCAN single point with band energies, 3 runs (13 atoms, bands at 76 k-points): from 23 s (64 k-points) to 25 s (72 k-points) on 4 vCPUs (AMD EPYC), summing to 72 s.", "Together these used 43 vCPU-minutes."]}}